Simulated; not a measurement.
{"material": "Al0.75Sc0.25N with O on 6.25% of the anion sites and compensating vacancies on 2.08% of the cation sites, as a (0001) film at +3% biaxial strain", "series": ["Al0.75Sc0.25N with 3 O on anion sites and 1 cation vacancy, in a cell of 48 formula units, as a film: the strain changes"], "method": "Plane-wave PAW DFT in our DFT code, with static nuclei, in a neutral periodic cell of 48 formula units, Al35Sc12N45O3. Structures were searched with the learned potential PET-MAD, which also proposed the steps, and relaxed on r²SCAN+rVV10's forces at the k-point (¼, ¼, ¼). Values in r²SCAN, PBEsol and LDA are each relaxed again in that functional, on its own lattice, and HSE06's are single points on the r²SCAN+rVV10 structures. Energies, gaps and charges are taken on four k-points that include Γ, after a search for lower electronic states, which also tries spin in the main method, and in the others if the gap is narrow. A gap is between the last filled and the first empty level there, a defect's included. The smooth cutoff is centred at 570 eV, or 510 eV in HSE06. The film is a bulk cell with no surfaces, whose plane is held at this strain from the same composition's stress-free wurtzite phase (positive is tensile). Its height is free. The cations are in one fixed quasi-random arrangement. Coordinations are Hoppe's effective ones, with their weighted bond lengths. The dopants' and vacancies' sites aren't searched again in the reversed state, so it can differ in energy. Uniform reversal is a climbing elastic band on which the columns of atoms along c are held in step. The atoms are otherwise free. A barrier is its top over the starting state. That top wasn't tested for a second unstable direction, so a lower way may lie beside it. The polarisation is half the charge that a reversal moves along c, by Berry phases. Those phases, and the images' and the reversed state's energies, are at (¼, ¼, ¼). The steepest slope is the field along c at which the band's own path would run downhill throughout. Nothing is relaxed in a field, so it only estimates the intrinsic coercive field. Real films switch by nuclei and moving walls, at lower fields. The free path holds no atoms, and its barrier depends on the cell's size. It was searched with PET-MAD, on which its way between the saddles rests. The other methods have only the saddle that is highest in the main one.", "known_errors": ["The checks against measurements give mean differences, for r²SCAN+rVV10 unless another method is named. Our marks were set beforehand. A value's is in brackets, and changes between compositions or stresses have to be within 50% of their size, with 80% going the right way.", "The polarisation, against the remanent one of AlScN, AlBN, AlYN, AlGdN, GaScN and ZnMgO films: 7% off on 15 values (mark 10%); the changes are 37% off; 6 of 6 go the right way. This met our marks.", "The steepest slope of a uniform reversal's energy against its polarisation, in stress-free cells, against alloy films' coercive fields: 4.0 times as large on 9 values (mark 50%). This missed our marks. In clamped AlScN it's 6 times. Films switch by nuclei and moving walls.", "That slope's relative changes, against those of coercive fields: the changes are 39% off; 12 of 14 go the right way. This met our marks.", "Barriers have no measured values. Other dopants weren't checked, nor the effects of vacancies.", "VASP's r²SCAN+rVV10 differs by 1% on 6 barriers (of 228 meV per formula unit on average).", "In undoped crystals, on 24 barriers (of 409 meV per formula unit on average), the differences from the RPA are 3% for r²SCAN+rVV10, 4% for r²SCAN, 8% for PBEsol, 4% for LDA and 2% for HSE06.", "The free path is searched twice, the second time harder, and the lower sound one is kept. ", "Our DFT code warns that the Berry phases' mesh is coarse, but 2×2×4 k-points changed 7 polarisations by 0.2% at most.", "Another quasi-random arrangement of the dopants changed 12 uniform barriers by 4% on average, and 19 meV per formula unit at most."], "starting_state": {"r²SCAN+rVV10": {"a_A": 3.318, "c_A": 4.838, "c_over_a": 1.458, "mean_u": 0.4077, "least_and_most_buckling_of_a_column_A": [0.04, 0.57], "volume_per_cation_site_A3": 23.06, "by_element": {"Al": {"coordination": 4.0, "bond_A": 1.918, "bader_charge_e": 2.5}, "Sc": {"coordination": 4.2, "bond_A": 2.105, "bader_charge_e": 1.92}, "N": {"coordination": 3.8, "bond_A": 1.953, "bader_charge_e": -2.35}, "O": {"coordination": 2.7, "bond_A": 1.886, "bader_charge_e": -1.6}}, "mean_stress_in_the_plane_GPa": 9.0}, "gap_eV": {"r²SCAN+rVV10": 3.42, "HSE06": 4.32}}, "uniform_reversal": {"by the layered hexagonal structure": {"motion": "Each buckled layer flattens, and buckles the other way.", "barrier_meV_per_formula_unit": {"r²SCAN+rVV10": 108.7, "r²SCAN": 118.9, "PBEsol": 76.1, "LDA": 68.0, "HSE06": 111.5}, "polarisation_uC_per_cm2": {"r²SCAN+rVV10": 94.3, "r²SCAN": 95.5, "PBEsol": 91.3, "LDA": 91.1}, "steepest_slope_as_a_field_there_and_back_MV_per_cm": {"r²SCAN+rVV10": [14.6, 13.0], "r²SCAN": [15.4, 13.9], "PBEsol": [10.8, 9.6], "LDA": [10.3, 9.0]}, "reversed_state's_energy_meV_per_formula_unit": {"r²SCAN+rVV10": 8.5, "r²SCAN": 8.8, "PBEsol": 7.3, "LDA": 7.0}, "r²SCAN+rVV10": {"anions'_mean_travel_against_the_cations_A": 0.896, "effective_charge_of_an_anion_over_that_travel_e": -3.03, "images": {"charge_switched_uC_per_cm2": [0.0, 6.6, 15.6, 27.0, 42.6, 64.8, 94.1, 121.3, 142.5, 158.4, 170.9, 180.7, 188.6], "energy_meV_per_formula_unit": [0.0, 6.1, 22.9, 46.8, 74.0, 98.5, 108.5, 100.0, 79.3, 54.6, 31.4, 14.9, 8.5], "largest_force_left_eV_per_A": 0.03}}, "top": {"r²SCAN+rVV10": {"a_A": 3.318, "c_A": 4.328, "c_over_a": 1.304, "mean_u": 0.4996, "least_and_most_buckling_of_a_column_A": [-0.01, 0.01], "volume_per_cation_site_A3": 20.63, "by_element": {"Al": {"coordination": 4.2, "bond_A": 1.918, "bader_charge_e": 2.52}, "Sc": {"coordination": 4.7, "bond_A": 2.074, "bader_charge_e": 1.88}, "N": {"coordination": 4.2, "bond_A": 1.952, "bader_charge_e": -2.35}, "O": {"coordination": 3.0, "bond_A": 1.915, "bader_charge_e": -1.62}}, "mean_stress_in_the_plane_GPa": -10.1}, "gap_eV": {"r²SCAN+rVV10": 2.34, "HSE06": 3.2}}}}, "lowest_free_path_found": {"search": "PET-MAD relaxed 10 paths, towards 1 reversed state. The one that was kept, by its r²SCAN+rVV10 top, began as the route by the layered hexagonal structure, taken by single columns. It has 16 high summits in PET-MAD, of which r²SCAN+rVV10 refined 1.", "barrier_meV_per_formula_unit": {"r²SCAN+rVV10": 52.2, "r²SCAN": 52.1, "PBEsol": 46.9, "LDA": 46.7, "HSE06": 51.4}, "r²SCAN+rVV10": {"barrier_eV_per_cell": 2.51, "barrier_over_the_lowest_uniform_one": 0.48, "columns_at_the_top": {"under a fifth of the way": 12, "on their way": 3, "over four fifths of the way": 9}}, "top": {"r²SCAN+rVV10": {"a_A": 3.318, "c_A": 4.797, "c_over_a": 1.446, "mean_u": 0.4845, "least_and_most_buckling_of_a_column_A": [-0.51, 0.56], "volume_per_cation_site_A3": 22.87, "by_element": {"Al": {"coordination": 3.9, "bond_A": 1.91, "bader_charge_e": 2.5}, "Sc": {"coordination": 4.2, "bond_A": 2.102, "bader_charge_e": 1.91}, "N": {"coordination": 3.8, "bond_A": 1.944, "bader_charge_e": -2.35}, "O": {"coordination": 2.7, "bond_A": 1.89, "bader_charge_e": -1.61}}, "mean_stress_in_the_plane_GPa": 6.4}, "gap_eV": {"r²SCAN+rVV10": 3.14, "HSE06": 4.04}}}, "changes": {"from": "Al0.75Sc0.25N with O on 6.25% of the anion sites and compensating vacancies on 2.08% of the cation sites, as a (0001) film at 0% biaxial strain", "the barrier to uniform reversal by the layered hexagonal structure, in meV per formula unit": {"r²SCAN+rVV10": -174.3, "r²SCAN": -173.0, "PBEsol": -165.7, "LDA": -171.1, "HSE06": -172.4, "methods_agree_on_the_sign": "yes"}, "the barrier on the lowest free path found, in meV per formula unit": {"r²SCAN+rVV10": -20.1, "r²SCAN": -17.9, "PBEsol": -22.1, "LDA": -24.7, "HSE06": -18.5, "methods_agree_on_the_sign": "yes"}, "the polarisation that reverses by the layered hexagonal structure, in μC/cm²": {"r²SCAN+rVV10": -18.4, "r²SCAN": -17.4, "PBEsol": -20.2, "LDA": -21.6, "methods_agree_on_the_sign": "yes"}}, "r²SCAN+rVV10_structure_at_the_top_by_the_layered_hexagonal_structure": {"cell_A": [[9.954, 0.0, 0.0], [0.0, 11.494, 0.0], [0.0, 0.0, 8.656]], "fractional_positions": {"Al": "0.9960 0.0039 0.9760; 0.1522 0.2497 0.9787; 0.9968 0.1634 0.2288; 0.1653 0.4142 0.2235; 0.9964 0.0012 0.4766; 0.1548 0.2511 0.4733; 0.9927 0.1665 0.7241; 0.1560 0.4162 0.7265; 0.9944 0.4984 0.9737; 0.0018 0.6671 0.2305; 0.1606 0.9188 0.2309; 0.9962 0.4999 0.4785; 0.1627 0.7501 0.4756; 0.9957 0.6646 0.7217; 0.1591 0.9174 0.7213; 0.3271 0.1730 0.2284; 0.4988 0.4147 0.2283; 0.5046 0.2502 0.4759; 0.5111 0.7518 0.9712; 0.5035 0.9197 0.2289; 0.5053 0.7505 0.4804; 0.5064 0.9158 0.7236; 0.8353 0.2504 0.9740; 0.6686 0.1630 0.2343; 0.6727 0.9981 0.4772; 0.8324 0.2484 0.4798; 0.6714 0.1642 0.7211; 0.8360 0.4157 0.7262; 0.6771 0.5049 0.9732; 0.8377 0.7491 0.9741; 0.8398 0.9171 0.2330; 0.6715 0.5006 0.4826; 0.8381 0.7513 0.4786; 0.6767 0.6706 0.7245; 0.8384 0.9156 0.7199", "Sc": "0.1575 0.7523 0.9757; 0.3308 0.9999 0.9786; 0.5036 0.2534 0.9825; 0.3337 0.9983 0.4751; 0.3248 0.1725 0.7249; 0.5013 0.4216 0.7315; 0.3355 0.6593 0.2189; 0.3270 0.4912 0.4749; 0.3334 0.6649 0.7297; 0.6769 0.9972 0.9764; 0.8354 0.4128 0.2281; 0.6716 0.6698 0.2289", "N": "0.9996 0.0023 0.2293; 0.1574 0.2497 0.2224; 0.9962 0.1643 0.4769; 0.1456 0.4092 0.4733; 0.9982 0.0032 0.7231; 0.1454 0.2563 0.7297; 0.9927 0.1653 0.9759; 0.0111 0.5063 0.2217; 0.1588 0.7551 0.2292; 0.9998 0.6631 0.4780; 0.1529 0.9127 0.4749; 0.9975 0.5011 0.7297; 0.1530 0.7543 0.7219; 0.9876 0.6575 0.9741; 0.1523 0.9242 0.9768; 0.3327 0.0026 0.2279; 0.5016 0.2475 0.2333; 0.3280 0.1819 0.4706; 0.5157 0.4124 0.4789; 0.3323 0.9894 0.7239; 0.5108 0.2442 0.7248; 0.3182 0.1778 0.9818; 0.3320 0.4813 0.2304; 0.5013 0.7608 0.2244; 0.3347 0.6765 0.4753; 0.5139 0.9124 0.4777; 0.3168 0.4911 0.7184; 0.5157 0.7531 0.7268; 0.5041 0.9096 0.9745; 0.6711 0.9983 0.2339; 0.8328 0.2377 0.2321; 0.6675 0.1637 0.4765; 0.8337 0.4160 0.4829; 0.6730 0.9993 0.7196; 0.8313 0.2501 0.7215; 0.6785 0.1707 0.9784; 0.8343 0.4134 0.9707; 0.6577 0.4954 0.2243; 0.8484 0.7567 0.2317; 0.6716 0.6663 0.4821; 0.8361 0.9162 0.4772; 0.6818 0.5088 0.7307; 0.8380 0.7529 0.7207; 0.6734 0.6689 0.9709; 0.8491 0.9079 0.9755", "O": "0.1389 0.4055 0.9768; 0.5238 0.4242 0.9822; 0.3471 0.6851 0.9731"}}, "run_times": ["one route's r²SCAN+rVV10 relaxations and elastic bands in our DFT code, with starts and steps from PET-MAD (95 atoms): 544 s on 8 vCPUs (AMD EPYC 9755).", "a search for paths with PET-MAD, and its r²SCAN+rVV10 saddles in our DFT code, 2 runs (95 atoms): 2,807 to 7,154 s each on 16 vCPUs (AMD EPYC 9755).", "r²SCAN+rVV10 single points in our DFT code, with a search for lower electronic states and Bader charges (95 atoms): 544 s on 8 vCPUs (AMD EPYC 9755).", "the phases, bands and saddle relaxed again in r²SCAN, in our DFT code, with steps from PET-MAD (95 atoms): 395 s on 8 vCPUs (AMD EPYC 9755).", "r²SCAN single points in our DFT code, with a search for lower electronic states (95 atoms): 219 s on 8 vCPUs (AMD EPYC 9755).", "the phases, bands and saddle relaxed again in PBEsol, in our DFT code, with steps from PET-MAD (95 atoms): 340 s on 8 vCPUs (AMD EPYC 9755).", "PBEsol single points in our DFT code, with a search for lower electronic states (95 atoms): 47 s on 8 vCPUs (AMD EPYC 9755).", "the phases, bands and saddle relaxed again in LDA, in our DFT code, with steps from PET-MAD (95 atoms): 302 s on 8 vCPUs (AMD EPYC 9755).", "LDA single points in our DFT code, with a search for lower electronic states (95 atoms): 49 s on 8 vCPUs (AMD EPYC 9755).", "HSE06 single points in our DFT code, with a search for lower electronic states (95 atoms): 26 s on one H100.", "r²SCAN+rVV10 single points in our DFT code, with a search for lower electronic states and Berry phases (95 atoms): 454 s on 8 vCPUs (AMD EPYC 9755).", "r²SCAN single points in our DFT code, with a search for lower electronic states and Berry phases (95 atoms): 477 s on 8 vCPUs (AMD EPYC 9755).", "PBEsol single points in our DFT code, with a search for lower electronic states and Berry phases (95 atoms): 98 s on 8 vCPUs (AMD EPYC 9755).", "LDA single points in our DFT code, with a search for lower electronic states and Berry phases (95 atoms): 98 s on 8 vCPUs (AMD EPYC 9755)."]}